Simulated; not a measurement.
{"formula": "Ho2AlSi2", "space_group": "Immm", "property": "orbital make-up of the electronic states", "method": {"name": "r²SCAN, with Löwdin's projections of the states", "program": "our DFT code", "known_error": "In our tests on 61 crystals, our DFT code and VASP agreed within 0.05 eV on a centre and 1 point on a share nine times in ten, but another choice of orbitals often changes a share by 10 to 60% of itself, and typically moves a centre by 0.1 eV, or by 0.3 for an early metal's d and 0.7 for a metal's p."}, "notes": ["Our DFT code projects the states on free atoms' orbitals, made orthogonal by Löwdin's method, and our own script averages over energy, so counts and shares are approximate.", "A shell's centre is the mean energy of the middle 80% of its filled states, over all its element's atoms, and its marks are the means around their 10% and 90% points. Its count includes its share of the bonds, so a formally empty shell has one too.", "Energies are from the Fermi level, and states are counted down to −17 eV. A shell may have gaps between its marks, so its centre is a mean and needn't be a level. Weight in a distant band can pull a mark far out, and the centre too.", "Densities of states are of both spins, and are converged to about 5%, except beside narrow peaks and in dips. Those at the Fermi level are averaged over about 0.1 eV, so beside a steep edge they take in its tail.", "The rest of the states lies in shells that aren't named, such as most elements' outer s, or in no orbital, as between the atoms. Most metals' empty p shells aren't projected on, so their neighbours' counts and shares take in part of that weight.", "The d shell of Ho is wide enough to take in part of the neighbours' states, so its weight in the filled states and at the Fermi level can be too high.", "The remaining notes are on the crystal's structure and ground state.", "Ho is calculated as trivalent, with its 4f electrons held in the core, so their moment and levels are left out. Its PAW file is pslibrary's, regenerated with an added f projector that was set by agreement with VASP."], "structure": {"cell": {"a": 4.053, "b": 5.665, "c": 8.663}, "sites": [["Ho", "4i", 0, 0, 0.2894], ["Al", "2b", 0, 0.5, 0.5], ["Si", "4g", 0, 0.2898, 0]], "relaxed_in": "r²SCAN", "starting_structure": "a measured one from the Crystallography Open Database"}, "values": {"filled_shells": {"Ho 5d": {"electrons_per_atom": 2.3, "centre_eV": -2.09, "lower_mark_eV": -7.0, "upper_mark_eV": -0.3}, "Al 3p": {"electrons_per_atom": 2.2, "centre_eV": -3.41, "lower_mark_eV": -8.7, "upper_mark_eV": -0.8}, "Si 3p": {"electrons_per_atom": 3.0, "centre_eV": -3.03, "lower_mark_eV": -6.7, "upper_mark_eV": -1.0}}, "states_at_the_fermi_level_per_eV_per_atom": 0.44, "mean_states_per_eV_per_atom_in_ranges_from_the_fermi_level": {"−1.5 to 0 eV": 0.58, "−0.3 to 0 eV": 0.54, "0 to 0.3 eV": 0.32, "0 to 1.5 eV": 0.28}, "shares_at_the_fermi_level_percent": {"Ho 5d": 63, "Si 3p": 17, "Al 3p": 7, "the rest": 14}, "states_at_the_fermi_level_per_eV_per_atom_of_its_element": {"Ho 5d": 0.69, "Al 3p": 0.15, "Si 3p": 0.19}}, "ground_state": {"method": "r²SCAN", "program": "our DFT code", "energy_above_hull_meV_per_atom": 0, "magnetic_order_without_4f_moments": "none"}, "notes_on_the_results": {"notes": ["Within 1.5 eV of the Fermi level the density of states, per eV and atom and averaged over about 0.1 eV, is highest (0.90) at the lower end of that range. Within 1.5 eV of the Fermi level it is lowest (0.19) at +0.70 eV."]}, "run_times": {"this_property": ["Our DFT code, r²SCAN single point with density of states (5 atoms, 11×11×11 k-mesh, 20×20×20 k-mesh for the density of states): 20 s on 16 vCPUs (AMD EPYC)."]}}